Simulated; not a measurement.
{"formula": "NaFeO2", "space_group": "Pna2_1", "property": "relaxed structure and ground state", "method": {"name": "vdW-DF3-opt2", "program": "VASP 6.6.1", "in_general": "The crystal is relaxed with density functional theory in VASP, a plane-wave PAW code, using vdW-DF3-opt2, a nonlocal van der Waals functional, with spin. DFT starts from a learned potential's guess (PET-MAD or PET-OMat) where that lies near the starting structure, and from the starting structure too where the guess goes far. A few collinear magnetic orders are tried wherever a moment survives, and the relaxation keeps the starting symmetry unless such an order lowers it. All this is at 0 K, for perfectly ordered crystals, without zero-point energy, spin–orbit coupling or a Hubbard U. VASP gives the energies, forces and stresses, and our own optimiser moves the atoms and the cell, with the stress corrected for the finite cutoff.", "caveats": ["This functional's exchange is a GGA's, which makes a magnetic insulator's gap far too narrow, or closes it. In our test rev-vdW-DF2 gave NiCl₂ 1.0 eV, where HSE06 gave 4.2."]}, "notes": ["This functional's exchange is a GGA's, which makes a magnetic insulator's gap far too narrow, or closes it. In our test rev-vdW-DF2 gave NiCl₂ 1.0 eV, where HSE06 gave 4.2."], "values": {"volume_Å3_per_atom": 13.39, "density_g_per_cm3": 3.44, "formation_energy_eV_per_atom": -1.646, "band_gap_eV": 1.52, "least_direct_gap_eV": 1.55, "magnetic_order": "antiferromagnetic", "net_spin_moment_μB_per_formula_unit": 0.0, "largest_atomic_spin_moment_μB": 3.19}, "structure": {"cell": {"a": 5.666, "b": 7.003, "c": 5.399}, "sites": [["Na", "4a", 0.0799, 0.1226, 0], ["Fe", "4a", 0.0691, 0.6273, 0.0111], ["O", "4a", 0.0438, 0.5871, 0.3488], ["O", "4a", 0.1153, 0.1618, 0.4288]], "relaxed_in": "vdW-DF3-opt2", "starting_structure": "a measured one from the Crystallography Open Database", "before_relaxation": {"space_group": "Pna2_1", "cell": {"a": 5.672, "b": 7.136, "c": 5.377}, "sites": [["Na", "4a", 0.084, 0.151, 0], ["Fe", "4a", 0.062, 0.63, 0.011], ["O", "4a", 0.043, 0.584, 0.35], ["O", "4a", 0.12, 0.153, 0.438]]}}, "measured": ["Measured at an unlisted temperature: a = 5.672 Å, b = 7.136 Å and c = 5.377 Å (Bertaut et al., Journal de physique, 1964; COD 1008191). The relaxed volume is 1.6% smaller. In the measured cell, the relaxed fractional coordinates put every atom within 0.21 Å of its measured place."], "notes_on_the_results": {"notes": ["Relaxed NaFeO₂: space group Pna2_1, 16 atoms in the primitive cell, 13.39 Å³ per atom, 3.44 g/cm³", "Neighbours: Na has 4 O (2 at 2.30, 1 at 2.31 and 1 at 2.34 Å) [NaO₄ tetrahedron, angles 105 to 124°; 1 more O at 3.10 Å]. Fe has 4 O (2 at 1.85 and 2 at 1.86 Å) [FeO₄ tetrahedron]. O1 has 2 Fe at 1.85 Å (128° apart) and 2 Na at 2.30 Å. O2 has 2 Fe at 1.86 Å (126° apart) and 2 Na at 2.31 and 2.34 Å. The shortest Na–Fe distance is 3.28 Å, Fe–Fe 3.31 Å and Na–Na 3.32 Å.", "DFT ends in this structure both from the starting structure and from a learned potential's guess.", "Formation energy: −1.646 eV per atom, from bcc Na (space group Im-3m), ferromagnetic bcc Fe (space group Im-3m) and O₂ molecules.", "Magnetism: antiferromagnetic, with no net moment. Spins are opposed in all of the Fe–Fe pairs at 3.32 Å. The spins form alternating (010) layers, 1.8 Å apart. The moments within atomic spheres, whose radii are about 0.4 of each atom's shortest bond and so grow with it, are Fe ±3.19 μB.", "This is the lowest state found from 14 collinear starts. On the structure relaxed from parallel spins, rougher runs with fewer k-points give the states these energies in meV per Fe, by the share of Fe–Fe pairs that are opposed: this order (all at 3.33 Å, all at 3.37 Å and all at 6.11 Å), −565; all at 3.33 Å, half at 3.37 Å and half at 6.11 Å, −444; half at 3.33 Å, all at 3.37 Å and none at 6.11 Å, −441; half at 3.33 Å, all at 3.37 Å and all at 6.11 Å, −441; parallel, 0. With each relaxed and with the full k-points, this state lies 628 meV per Fe below parallel spins. The list leaves out further states, from −312 up.", "Band gap (vdW-DF3-opt2): 1.52 eV, indirect, from the zone-boundary point k = (0, 0.5, 0.5) to the zone-boundary point k = (0.5, 0.5, 0.5). The least direct gap is 1.55 eV, at the zone-boundary point k = (0.5, 0.5, 0.5). Here k is in the reciprocal axes of the conventional cell."]}, "run_times": {"this_calculation": ["VASP, vdW-DF3-opt2 single point, 23 runs: from 42 s (16 atoms, 48 k-points, light settings) to 4.7 min (32 atoms, 24 k-points, spin-polarised, light settings) on 32 vCPUs, summing to 60 min.", "The learned potential PET-OMat, finite-difference Hessian to precondition DFT's relaxation, 3 runs (16 atoms): 10 to 11 s each on 4 vCPUs (AMD EPYC), summing to 31 s.", "VASP, vdW-DF3-opt2 relaxation, 3 runs (16 atoms, spin-polarised): from 5.0 min (48 k-points, 4 steps) to 9.1 min (36 k-points, 8 steps) on 32 vCPUs, summing to 20 min.", "VASP, vdW-DF3-opt2 single point with band energies (16 atoms, 96 k-points, bands at 165 k-points, spin-polarised): 6.7 min on 32 vCPUs (AMD EPYC).", "Together these used 46 vCPU-hours."]}}